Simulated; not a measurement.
{"series": "dissociative adsorption, as the crystal changes (reaction: AsCl₃(g) → AsCl₂* + Cl*; face: (111)-2×2 with adatoms; cover of the other sites: none; site: an adatom and the nearest rest atom)", "what_changes": "the crystal", "about": "These values are gathered from the members' own records, and the series may have further members that aren't given here. A pair of members is compared in the methods that have both. The methods disagree on it if two put it in opposite orders, each by more than any stated margin, and it's otherwise too close to tell if one is within that margin. Signs are counted likewise. A percentage is null where the mean size is within the margin. Agreement between methods doesn't show that they're right.", "quantities": [{"quantity": "the adsorption energy, in eV", "methods_and_checks": ["Plane-wave PAW DFT on slabs in the DFT code, with no zero-point terms. A learned potential proposed the structures, r²SCAN+rVV10 converged them, and any other method is a single point on those. This sort of step missed our check against measurements. Against 3 measured activation energies of hydrides' and HCl's sticking on Si(001) and Ge(001), with zero-point terms added and the lowest of our mechanisms for each, r²SCAN+rVV10 was off by 0.33 eV on average (98% of their mean size), and too low in each. On the same structures the error was 0.26 eV (77%) in HSE06-D3(BJ), 0.21 eV (62%) in rev-vdW-DF2, 0.19 eV (57%) in RPBE. An apparent activation energy of sticking is only a rough measure of the saddle's energy from the gas. RPBE has no dispersion term, so can put a state that dispersion binds, as it does a large adsorbed molecule, far too high. The methods' agreement is therefore also counted without it."], "members": [{"member": "Ge, at an adatom and the nearest rest atom (bare Ge and bare Ge)", "r²SCAN+rVV10": -0.64, "HSE06-D3(BJ)": -0.86, "rev-vdW-DF2": -0.64, "RPBE": 0.12}, {"member": "Si, at an adatom and the nearest rest atom (bare Si and bare Si)", "r²SCAN+rVV10": -0.67, "HSE06-D3(BJ)": -0.81, "rev-vdW-DF2": -0.68, "RPBE": 0.0}], "agreement": {"margin": 0.03, "all methods but RPBE": {"on_each_member's_sign": {"agree": 2, "disagree": 0}, "on_each_pair's_order": {"agree": 0, "disagree": 1}}, "all methods": {"on_each_member's_sign": {"agree": 0, "disagree": 1, "too_close_to_tell": 1}, "on_each_pair's_order": {"agree": 0, "disagree": 1}}, "HSE06-D3(BJ) against r²SCAN+rVV10": {"on_each_member's_sign": {"agree": 2, "disagree": 0}, "on_each_pair's_order": {"agree": 0, "disagree": 0, "too_close_to_tell": 1}, "mean_difference": -0.18, "mean_absolute_difference_as_percent_of_the_mean_size": 27.5, "mean_absolute_difference_in_changes_between_members_as_percent_of_their_mean_size": 266.7}, "rev-vdW-DF2 against r²SCAN+rVV10": {"on_each_member's_sign": {"agree": 2, "disagree": 0}, "on_each_pair's_order": {"agree": 0, "disagree": 0, "too_close_to_tell": 1}, "mean_difference": -0.005, "mean_absolute_difference_as_percent_of_the_mean_size": 0.8, "mean_absolute_difference_in_changes_between_members_as_percent_of_their_mean_size": 33.3}, "RPBE against r²SCAN+rVV10": {"on_each_member's_sign": {"agree": 0, "disagree": 1, "too_close_to_tell": 1}, "on_each_pair's_order": {"agree": 0, "disagree": 0, "too_close_to_tell": 1}, "mean_difference": 0.715, "mean_absolute_difference_as_percent_of_the_mean_size": 109.2, "mean_absolute_difference_in_changes_between_members_as_percent_of_their_mean_size": 300.0}}}, {"quantity": "the reaction energy, in eV", "methods_and_checks": ["Plane-wave PAW DFT on slabs in the DFT code, with no zero-point terms. A learned potential proposed the structures, r²SCAN+rVV10 converged them, and any other method is a single point on those. This sort of step missed our check against measurements. Against 3 measured activation energies of hydrides' and HCl's sticking on Si(001) and Ge(001), with zero-point terms added and the lowest of our mechanisms for each, r²SCAN+rVV10 was off by 0.33 eV on average (98% of their mean size), and too low in each. On the same structures the error was 0.26 eV (77%) in HSE06-D3(BJ), 0.21 eV (62%) in rev-vdW-DF2, 0.19 eV (57%) in RPBE. An apparent activation energy of sticking is only a rough measure of the saddle's energy from the gas. RPBE has no dispersion term, so can put a state that dispersion binds, as it does a large adsorbed molecule, far too high. The methods' agreement is therefore also counted without it."], "members": [{"member": "Ge, at an adatom and the nearest rest atom (bare Ge and bare Ge)", "r²SCAN+rVV10": -1.86, "HSE06-D3(BJ)": -2.16, "rev-vdW-DF2": -1.54, "RPBE": -0.85}, {"member": "Si, at an adatom and the nearest rest atom (bare Si and bare Si)", "r²SCAN+rVV10": -2.92, "HSE06-D3(BJ)": -3.26, "rev-vdW-DF2": -2.67, "RPBE": -1.9}], "agreement": {"margin": 0.03, "all methods but RPBE": {"on_each_member's_sign": {"agree": 2, "disagree": 0}, "on_each_pair's_order": {"agree": 1, "disagree": 0}}, "all methods": {"on_each_member's_sign": {"agree": 2, "disagree": 0}, "on_each_pair's_order": {"agree": 1, "disagree": 0}}, "HSE06-D3(BJ) against r²SCAN+rVV10": {"on_each_member's_sign": {"agree": 2, "disagree": 0}, "on_each_pair's_order": {"agree": 1, "disagree": 0}, "mean_difference": -0.32, "mean_absolute_difference_as_percent_of_the_mean_size": 13.4, "mean_absolute_difference_in_changes_between_members_as_percent_of_their_mean_size": 3.8}, "rev-vdW-DF2 against r²SCAN+rVV10": {"on_each_member's_sign": {"agree": 2, "disagree": 0}, "on_each_pair's_order": {"agree": 1, "disagree": 0}, "mean_difference": 0.285, "mean_absolute_difference_as_percent_of_the_mean_size": 11.9, "mean_absolute_difference_in_changes_between_members_as_percent_of_their_mean_size": 6.6}, "RPBE against r²SCAN+rVV10": {"on_each_member's_sign": {"agree": 2, "disagree": 0}, "on_each_pair's_order": {"agree": 1, "disagree": 0}, "mean_difference": 1.02, "mean_absolute_difference_as_percent_of_the_mean_size": 42.5, "mean_absolute_difference_in_changes_between_members_as_percent_of_their_mean_size": 0.9}}}]}